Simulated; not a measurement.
{"film": "amorphous In–Ga–Zn oxide (In:Ga:Zn = 2:3:1)", "defect": "one H in an oxygen vacancy", "method": "Plane-wave PAW DFT in VASP 6.6.1, with the potentials In_d, Ga_d_GW, Zn, O and H, at 450 eV, in a periodic amorphous cell of about 72 metal atoms, made self-consistent at the one k-point (¼, ¼, ¼). Each run begins with a rough one in PBEsol, which in a charged cell gives a BRMIX warning, as it starts from neutral atoms. Every run is a single point at a structure that r²SCAN relaxed in our DFT code, in a cell that a learned potential had quenched. A defect's structure is a minimum from a search about one site. It needn't be the lowest there, nor its charge the stable one. The cell has one defect for about 100 O, and a uniform background cancels any charge. Its O are matched to the perfect film's by the least movement, which also names any vacant site, and a distance from the defect is from the nearest of that site and its H. r²SCAN and LAK are meta-GGAs, and HSE06 is a screened hybrid. A quadrupole coupling, as NMR sees it, is C_Q = eQV_zz/h, where V_zz is the largest principal value in size of the electric field gradient at the nucleus, with the atoms at rest and no spin. η is that tensor's asymmetry, from 0 to 1, and near 1 the sign of C_Q means little. Q is 2.85783 for ²H, −25.58 for ¹⁷O, 772 for ¹¹⁵In, 107 for ⁷¹Ga and 122 for ⁶⁷Zn, in mb (Pyykkö, Mol. Phys. 116, 1328, 2018), the last good to 8%. The cores are frozen, so their polarisation is left out. The atoms described are any H, any hydroxyl's O, the nearest metal to any H on metal and, where electrons are trapped, the nearby metal or pair of metals whose spheres gain most s electrons in r²SCAN. Beside an H, those must also match the metals that hold the electrons in our DFT code. If that leaves no O or no metal, the most changed one is added, which is that within 4 Å whose 1s level the defect moves most, up or down. In, Ga and Zn count as bonded to O within 2.65, 2.35 and 2.5 Å, and to H within 2.45, 2.2 and 2.25, and H to O within 1.3.", "film's_making": "The film is modelled by 8 cubic, periodic and stoichiometric cells of 174 atoms, with no surface and no hydrogen of their own. A learned potential cooled each from a melt, at 10 K/ps from 1,900 to 700 K, at no pressure. r²SCAN relaxed the cells to zero pressure, though a cube keeps a shear stress of about 1 GPa, and aged them: it put a vacancy (neutral, and +2) or a proton at each O, or a hydride beside each metal atom, relaxed, undid that and relaxed again, and kept any form that was over 0.04 eV lower with no O–O or metal–metal bond. A wider search can still find lower ones. A sputtered or ALD film isn't made so, and its structure may differ.", "known_errors": "Against PySCF's r²SCAN with all electrons in 11 small molecules, the gradients at In, Ga and Zn were on average 10 to 12% too small with the usual potentials, and 2 to 4% with semicore ones, which free the next s and p shells. With either they were about 4% too small at O, and 3% too large at H. In four cells of amorphous InGaZnO₄, semicore potentials raised In's by 10%, Ga's by 9% and Zn's by 4%. No value here is corrected for that. In five defects' cells with the usual potentials, a cutoff of 600 eV or four k-points moved an element's in r²SCAN by under 1% on average. No larger cell was tried, and no second code has repeated a film.", "lab_check": "Against seven measured couplings of Zn, Ga and O in crystalline oxides and hydroxides, r²SCAN's median miss was 20%, which misses our bar of 15%, LAK's 20% and HSE06's 18%. r²SCAN's were 20 to 26% too small at three Ga, 43% at the one Zn, and up to 17% too large at three O. With semicore potentials, which we tried afterwards, its median miss was 18%. We found none at In or H, or in a film.", "series": "Quadrupole couplings: single H atoms in oxygen vacancies in amorphous In–Ga–Zn oxide (In:Ga:Zn = 2:3:1)", "cell": {"name": "cell 7, site 93", "atoms_with_no_defect": "In24 Ga36 Zn12 O102", "side_Å": 12.98, "film's_density_g/cm³": 5.81}, "charge": "−1", "hydrogen_is": "H on metal", "metals_about_the_vacant_site_in_the_perfect_film": "In3", "atoms_within_4_Å_of_the_defect_or_described_below,_by_their_numbers_in_this_cell,_xyz_in_Å": "the vacant site: -0.27 0.35 0.17; H 173: 0.00 0.00 0.00; In 10: 1.09 1.55 0.05; In 0: 0.39 -1.46 -1.13; In 3: -2.63 0.77 -0.47; O 146: -2.51 -0.52 1.12; O 166: 0.07 -1.69 2.16; O 142: 2.51 0.62 -1.12; O 165: 1.61 1.35 2.07; O 128: -0.83 -0.67 -2.69; Zn 69: 0.56 0.02 2.95; O 150: -1.02 -2.75 -0.19; O 81: 0.42 1.86 -2.27; O 102: 2.20 -2.00 -0.08; Ga 58: -1.58 -2.07 1.46; O 141: 0.06 3.35 0.17; Ga 41: -1.31 1.15 -2.65; O 118: -2.92 2.75 0.27; Ga 56: -1.62 3.69 -0.57; O 144: 1.56 -2.20 -2.71; O 169: -2.06 2.27 3.07; Ga 32: 2.37 1.46 -2.84", "about_this_form": ["A wider search in r²SCAN has since found a lower form at this site and charge.", "Its H is bonded as at charge +1, and metals nearby trap the two further electrons. Except in Ga-rich films with no In, such forms nearly always lie over their site's form at +1 in HSE06, even with the Fermi level at the conduction edge."], "nuclei": [{"nucleus": "²H of atom 173", "is": "an H on metal", "neighbours_(and_how_many_O_each_metal_has)": "In at 1.89 Å (4 O), In at 1.90 Å (4 O); nearest O at 2.74 and 2.79 Å", "C_Q_MHz": {"r²SCAN": 0.052, "LAK": 0.054, "HSE06": 0.054}, "η": {"r²SCAN": 0.44, "LAK": 0.43, "HSE06": 0.44}}, {"nucleus": "¹⁷O of atom 146", "is": "the most changed O within 4 Å", "neighbours_(and_how_many_O_each_metal_has)": "Ga at 1.84 Å (4 O), Zn at 1.90 Å (4 O), In at 2.05 Å (3 O)", "from_the_defect_Å": 2.58, "in_the_perfect_film": "Ga at 1.81 Å (4 O), Zn at 1.85 Å (4 O), In at 2.06 Å (5 O)", "moved_from_there_Å": 0.5, "in_the_perfect_film_in_r²SCAN": {"C_Q_MHz": 5.13, "η": 0.38}, "C_Q_MHz": {"r²SCAN": 4.63, "LAK": 4.2, "HSE06": 4.86}, "η": {"r²SCAN": 0.48, "LAK": 0.49, "HSE06": 0.49}}, {"nucleus": "¹¹⁵In of atom 0", "is": "the nearest metal to an H on metal", "neighbours": "O at 2.10, 2.13, 2.13 and 2.16 Å; H at 1.89 Å; nearest metal In at 3.25 Å", "from_the_defect_Å": 1.89, "in_the_perfect_film": "O at 2.08, 2.11, 2.13, 2.15 and 2.18 Å; nearest metal In at 3.18 Å", "moved_from_there_Å": 0.26, "in_the_perfect_film_in_r²SCAN": {"C_Q_MHz": 251, "η": 0.53}, "C_Q_MHz": {"r²SCAN": 192, "LAK": 189, "HSE06": 198}, "η": {"r²SCAN": 0.47, "LAK": 0.47, "HSE06": 0.45}}, {"nucleus": "¹¹⁵In of atom 3", "is": "a metal with a share of the trapped electrons", "neighbours": "O at 2.05, 2.13 and 2.18 Å; nearest metal Ga at 2.58 Å", "from_the_defect_Å": 2.48, "in_the_perfect_film": "O at 2.06, 2.11, 2.11, 2.14 and 2.18 Å; nearest metal In at 3.18 Å", "moved_from_there_Å": 0.51, "s_electrons_gained_in_r²SCAN": 0.21, "in_the_perfect_film_in_r²SCAN": {"C_Q_MHz": 109, "η": 0.78}, "C_Q_MHz": {"r²SCAN": -353, "LAK": -367, "HSE06": -377}, "η": {"r²SCAN": 0.49, "LAK": 0.46, "HSE06": 0.47}}, {"nucleus": "⁷¹Ga of atom 41", "is": "a metal with a share of the trapped electrons", "neighbours": "O at 1.88, 1.88 and 1.91 Å; nearest metal In at 2.58 Å", "from_the_defect_Å": 3.11, "in_the_perfect_film": "O at 1.84, 1.87, 1.88 and 1.88 Å; nearest metal Ga at 2.95 Å", "moved_from_there_Å": 1.71, "s_electrons_gained_in_r²SCAN": 0.07, "in_the_perfect_film_in_r²SCAN": {"C_Q_MHz": -15.7, "η": 0.34}, "C_Q_MHz": {"r²SCAN": -9.2, "LAK": 9.5, "HSE06": -9.6}, "η": {"r²SCAN": 0.86, "LAK": 0.84, "HSE06": 0.86}}], "other_atoms_within_4_Å": {"columns": "the atom (and its neighbours), its distance from the defect in Å, C_Q in MHz in the perfect film in r²SCAN, the same here in r²SCAN, LAK and HSE06, and η here in r²SCAN", "rows": ["In 10 (4 O and 1 H, was 4 O) 1.82 -115 234 228 249 0.93", "O 166 (Ga2Zn) 2.74 5.79 4.68 4.45 4.79 0.50", "O 142 (InGaZn) 2.82 2.98 2.98 2.77 3.12 0.57", "O 165 (In2Zn) 2.86 4.80 6.21 5.84 6.42 0.11", "O 128 (InGa2, was In2Ga) 2.90 4.60 5.43 5.04 5.71 0.38", "Zn 69 (4 O) 2.93 25.2 29.2 29.6 29.7 0.89", "O 150 (InGa2) 2.94 5.78 5.99 5.62 6.19 0.15", "O 81 (In2Ga2, was InGa2) 2.95 4.35 -3.36 -3.26 -3.41 0.70", "O 102 (In3Zn) 2.97 -2.46 -3.07 -2.89 -3.24 0.14", "Ga 58 (4 O) 2.99 14.9 17.9 17.7 18.4 0.63", "O 141 (InGa2, was In2Ga2) 3.01 4.58 5.97 5.63 6.15 0.25", "O 118 (In2Ga) 3.57 6.21 4.44 4.09 4.65 0.50", "Ga 56 (4 O) 3.68 -17.3 -9.7 -9.7 -10.2 0.50", "O 144 (In2Ga) 3.83 5.03 5.08 4.71 5.30 0.53", "O 169 (InGa2) 3.92 -5.47 4.82 4.50 5.00 0.93", "Ga 32 (5 O) 3.97 -10.0 -8.9 -8.9 -9.1 0.25"]}, "run_times": ["r²SCAN ground state, with core levels and field gradients, in VASP, 2 runs (174 atoms): 638 to 748 s each on 16 vCPUs (AMD EPYC, Intel Xeon).", "LAK ground state, with core levels and field gradients, in VASP (174 atoms): 953 s on 16 vCPUs (AMD EPYC).", "HSE06 ground state, with core levels and field gradients, in VASP (174 atoms): 3,488 s on 16 vCPUs (AMD EPYC)."]}